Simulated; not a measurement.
{"formula": "CaPdGa5", "space_group": "P4/mmm", "property": "plasma frequency and Fermi velocity", "method": {"name": "r²SCAN", "program": "The DFT code and BoltzTraP2 26.3.1", "known_error": "In our tests on 28 metals, its plasma frequencies missed the measured ones by 13% in the median and were mostly too high, most of all in the magnets Fe and FeSn, at 1.7 and 2.6 times the measured."}, "notes": ["BoltzTraP2 interpolated the bands from 160 irreducible k-points. The sums over the Fermi surface are at 300 K, without spin–orbit coupling. The plasma frequency is Drude's, unscreened. All electrons are taken to have one mean free path λ, which isn't calculated. Correlations that make electrons heavier are left out."], "values": {"plasma_frequency_eV": 5.8, "rms_fermi_velocity_1e5_m_per_s": 8.89, "resistivity_times_mean_free_path_1e-16_ohm_m2": 13.8, "lowest_plasma_frequency_eV": 5.04, "highest_plasma_frequency_eV": 6.14, "resistivity_times_mean_free_path_along_best_axis_1e-16_ohm_m2": 12.4, "resistivity_times_mean_free_path_along_worst_axis_1e-16_ohm_m2": 17.7}, "structure": {"cell": {"a": 4.37, "c": 6.786}, "sites": [["Ca", "1a", 0, 0, 0], ["Pd", "1b", 0, 0, 0.5], ["Ga", "1c", 0.5, 0.5, 0], ["Ga", "4i", 0, 0.5, 0.2981]], "relaxed_in": "r²SCAN", "starting_structure": "a calculated one from the Alexandria database"}, "ground_state": {"method": "r²SCAN", "program": "dft", "energy_above_hull_meV_per_atom": 87, "magnetic_order": "none"}, "notes_on_the_results": {"notes": ["The plasma frequency is 6.14 eV in the ab plane and 5.04 along c, with a root mean square of 5.80. On their own k-mesh, these sums have 0.30 states per eV and atom at the Fermi level.", "The resistivity times λ is 12.4 × 10⁻¹⁶ Ω m² in the ab plane and 17.7 along c, with a harmonic mean of 13.8."]}, "run_times": {"this_property": ["r²SCAN single point with band energies, 2 runs (7 atoms, 384 k-points): 13 s (bands at 72 k-points) and 13 s (bands at 160 k-points) on 4 vCPUs (AMD EPYC).", "r²SCAN single point with band energies (7 atoms, 384 k-points, bands at 320 k-points): 8 s on 16 vCPUs (AMD EPYC).", "BoltzTraP2, band interpolation and Boltzmann transport, 2 runs (7 atoms, 4 bands): 13 s (72 irreducible k-points) and 15 s (160 irreducible k-points) on 4 vCPUs (AMD EPYC).", "Together these used 5.7 vCPU-minutes."]}}